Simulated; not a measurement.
{"formula": "Sc9GaAl2", "space_group": "P4/mmm", "property": "a calculation that gave no result", "of": {"calculation": "magnetocrystalline anisotropy", "settings": {"functional": "r2SCAN", "self-consistent": false}}, "method": {"name": "magnetocrystalline anisotropy, for the crystal as relaxed in r²SCAN", "program": "dft"}, "notes": ["The remaining notes are on the crystal's structure and ground state.", "r²SCAN can give a metal moments that are too large, or that the real one lacks, and can choose the wrong order."], "structure": {"cell": {"a": 4.423, "c": 13.278}, "sites": [["Sc", "1a", 0, 0, 0], ["Sc", "2e", 0, 0.5, 0.5], ["Sc", "2g", 0, 0, 0.3318], ["Sc", "4i", 0, 0.5, 0.1646], ["Ga", "1c", 0.5, 0.5, 0], ["Al", "2h", 0.5, 0.5, 0.3324]], "relaxed_in": "r²SCAN", "starting_structure": "a calculated one from the Alexandria database"}, "ground_state": {"method": "r²SCAN", "program": "dft", "energy_above_hull_meV_per_atom": 42, "magnetic_order": "ferromagnetic"}, "notes_on_the_results": {"notes": ["The anisotropy is not settled, since the spins' response to spin–orbit coupling could not be solved."]}, "run_times": {"this_calculation": ["r²SCAN single point with force-theorem magnetic anisotropy, stopped by an error (12 atoms, 144 k-points, spin-polarised): 40 s on 16 vCPUs (AMD EPYC)."]}}